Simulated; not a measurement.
{"material": "amorphous SiO₂/largely crystalline HfO₂ with an oxide layer of 75% Ag and 25% C", "family": "dipole layers between amorphous silica and largely crystalline hafnia", "design": {"dopant": "C", "codopant": "Ag", "share": 75}, "added_cations_1e14_per_cm2": {"Ag": 5.44, "C": 1.81}, "method": "Learned potentials made this structure. NEP89 quenched the two films, and PET-MAD relaxed them, and then, with every mass set to 25 u, melted the middle of the stack at 5000 K, held it at 3200 K for 4.5 ps, cooled it to 1400 K in 9 ps and then to 100 K, and relaxed it. r²SCAN at 500 eV (PAW, Γ point, dipole correction) then relaxed it for up to 12 steps, towards 0.12 eV/Å. Atoms tagged 0 stayed where the potentials put them, and those tagged 2 moved as one body. The undoped stacks' and crystalline oxides' values were calculated beforehand in the DFT code, with the same PAW files. A threshold shift is the vacuum step of a blank, which is the same stack with a layer of HfO₂, less this stack's. In trials with C alone, no chain of bonds joined the silica to the hafnia in 12 of 16 cells. The shift of such a cell is that of two separate faces with the oxide between them, and not of a bonded gate stack. About half of the carbon was free CO₂.", "check_against_measurements": "This method missed its check: for six elements, differences between mean shifts were 0.32 V off, where 0.25 was allowed and predicting no change gives 0.44. That supports a large change's direction, and not its size. The other quantities are unchecked. No measured shift was compared for Ag. No measured shift was compared for C.", "limits": "There is no silicon channel, gate metal or fixed charge, and the layer was put at the interface by hand. The potentials have no explicit long-range electrostatics. PET-MAD's energies favour large dipoles more than r²SCAN's do, so it probably exaggerates differences between layers. The slab's free faces can set its gap. The melt's height is fixed by an assumed volume for each oxide, which the added thickness mostly repeats.", "note": "This is one small glass. Its step scatters from glass to glass by 0.6 to 1.2 V, depending on the layer, so only the mean of many is a prediction. A state's shares are as the DFT code divides it among the atoms, and another division would give other shares.", "zero_of_the_shifts": "The blank only adds HfO₂ to HfO₂, which should shift nothing, yet its vacuum step lies 0.26 ± 0.05 V from that of the stack with no layer, for an unknown cause. So the zero of these shifts is unsure by about that much, and those from the blank were mostly more negative than the measured ones.", "threshold_shift_of_all_cells_V": {"mean": -0.906, "standard_error": 0.093, "cells": 125, "mean_from_the_stack_with_no_layer": -0.631}, "r2SCAN": {"vacuum_step_hafnia_less_silica_eV": 0.418, "slab_gap_eV": 2.574, "highest_filled_state_shares": {"O": 0.95, "Si": 0.0, "Hf": 0.05, "C": 0.0, "Ag": 0.0}, "lowest_empty_state_shares": {"O": 0.43, "Si": 0.04, "Hf": 0.03, "C": 0.01, "Ag": 0.49}, "threshold_shift_V": -1.8, "largest_force_left_eV_per_angstrom": 0.098, "dopants": {"Ag": {"effective_coordination_number": 2.15, "oxygen_bond_angstrom": 2.163, "share_of_its_oxygens_on_Si": 0.3, "share_of_its_oxygens_on_Hf": 0.7}, "C": {"effective_coordination_number": 2.49, "oxygen_bond_angstrom": 1.223, "share_of_its_oxygens_on_Si": 0.0, "share_of_its_oxygens_on_Hf": 0.6}}, "Si_O_Si_bridges": 46, "oxygens_on_one_Si": 3, "O_O_bonds": 0}, "structure_from_the_learned_potentials": {"cell_angstrom": [10.5, 10.5, 29.0], "elements": "O O O O O O O O Si O Si O O O Si O Si O O Si O Si O O Si Si Si O O O Si O O O Si O Si O O O Si O O O O O O O O Si Si Si Si O Si O O O O Si O O Si O Si O Si O O O Si Si Hf O O Hf Hf O O O O Hf O O O O O Hf O Hf O O O O Hf O O Hf O Hf O Hf O O O O O O Hf O O O O Hf Hf Hf O Hf O O Hf O O O Hf O Hf O O O Hf Hf O O Hf O Hf O O O Hf O Hf O O C O O Ag C O Ag Ag Ag O Ag O Ag O", "tags": "001010101101101100101000000111100101010101101000101000101111001110101011212122221212212111121121211212122211222212112122112122122122112111121211111111111111111", "positions_angstrom": [[5.346, 7.885, 5.527], [6.791, 5.822, 5.928], [6.295, 10.393, 10.156], [0.037, 2.566, 6.743], [6.593, 6.338, 12.197], [3.437, 4.273, 8.162], [8.924, 5.219, 12.217], [1.665, 0.792, 5.775], [3.724, 8.944, 11.349], [6.859, 2.294, 10.184], [1.586, 2.216, 6.537], [7.386, 5.007, 10.063], [0.269, 8.908, 10.53], [2.336, 8.826, 7.274], [6.258, 1.185, 9.069], [2.376, 3.058, 10.435], [7.77, 0.373, 6.376], [4.191, 5.452, 5.904], [6.805, 3.724, 12.358], [1.474, 7.513, 7.75], [4.752, 2.226, 12.056], [8.383, 5.905, 6.197], [7.542, 0.557, 7.972], [5.347, 9.317, 7.724], [9.937, 8.491, 5.987], [5.214, 8.133, 8.838], [2.143, 9.734, 5.912], [0.436, 3.645, 11.983], [4.953, 8.325, 12.199], [3.973, 8.664, 9.771], [10.339, 10.225, 11.381], [5.153, 6.782, 7.923], [8.458, 3.424, 8.063], [2.286, 2.082, 12.893], [2.932, 2.97, 8.977], [3.502, 10.467, 11.841], [5.375, 6.476, 6.326], [7.455, 8.88, 12.031], [8.534, 5.994, 7.822], [2.418, 8.086, 11.739], [9.028, 3.075, 6.565], [7.01, 0.998, 12.447], [9.936, 4.778, 9.779], [8.937, 9.77, 6.077], [0.637, 6.327, 11.547], [9.098, 7.178, 5.451], [3.725, 9.862, 5.472], [1.899, 6.135, 6.97], [8.898, 0.166, 10.81], [8.52, 4.809, 8.933], [6.349, 7.79, 11.568], [2.922, 4.879, 6.731], [5.168, 9.394, 6.095], [10.449, 7.977, 7.442], [7.423, 10.355, 11.345], [0.84, 8.941, 5.208], [6.343, 7.73, 9.945], [0.735, 1.065, 11.031], [10.416, 9.826, 12.924], [1.394, 2.41, 11.577], [6.382, 10.398, 5.662], [2.355, 1.893, 7.924], [1.218, 7.626, 10.766], [4.776, 1.817, 8.79], [6.341, 2.314, 11.73], [8.192, 1.866, 5.868], [3.726, 1.237, 12.843], [2.261, 3.598, 5.94], [1.672, 7.141, 9.301], [8.988, 4.465, 5.713], [10.259, 4.996, 11.351], [7.405, 5.055, 11.689], [3.97, 2.428, 23.366], [9.239, 0.52, 19.53], [2.681, 4.181, 23.736], [5.518, 7.881, 18.371], [1.305, 4.179, 22.267], [0.182, 9.43, 21.97], [7.962, 5.923, 21.776], [7.957, 9.424, 21.775], [4.176, 4.153, 19.864], [3.967, 9.428, 23.367], [7.358, 7.183, 17.301], [5.436, 5.928, 21.969], [5.121, 7.678, 23.788], [6.896, 3.96, 20.016], [2.709, 9.428, 21.784], [5.828, 4.071, 18.346], [1.93, 5.923, 18.074], [0.658, 4.243, 18.176], [10.177, 7.319, 16.368], [7.927, 7.676, 23.728], [6.752, 0.679, 20.178], [4.055, 5.483, 10.937], [1.304, 7.68, 22.268], [4.031, 7.773, 19.792], [2.676, 0.678, 23.738], [2.827, 9.458, 19.63], [1.574, 7.665, 20.081], [3.972, 5.928, 23.364], [1.821, 2.403, 17.946], [6.556, 4.179, 22.262], [6.842, 9.667, 18.019], [10.367, 7.68, 23.792], [5.123, 4.178, 23.789], [2.679, 7.681, 23.74], [10.2, 1.006, 16.546], [1.621, 4.155, 20.059], [9.215, 9.428, 23.359], [2.712, 5.932, 21.783], [0.185, 2.43, 21.97], [5.431, 9.43, 21.972], [4.896, 5.945, 18.229], [9.217, 2.429, 23.36], [5.502, 0.708, 18.544], [0.358, 0.892, 18.41], [5.118, 0.679, 23.791], [3.04, 2.496, 19.686], [7.925, 0.68, 23.724], [10.366, 0.679, 23.788], [0.481, 7.546, 18.225], [9.785, 5.708, 18.406], [7.928, 4.181, 23.737], [4.054, 0.712, 19.949], [6.548, 0.68, 22.259], [7.959, 2.437, 21.776], [8.026, 9.356, 19.713], [0.188, 5.931, 21.975], [10.37, 4.177, 23.79], [1.563, 0.76, 20.111], [1.302, 0.679, 22.266], [9.217, 5.927, 23.362], [6.64, 7.894, 20.043], [10.369, 4.316, 16.256], [6.551, 7.68, 22.258], [9.463, 8.277, 19.136], [3.168, 5.927, 19.684], [5.764, 7.913, 16.011], [1.359, 9.507, 18.146], [2.71, 2.426, 21.785], [8.873, 5.646, 16.615], [5.433, 2.43, 21.971], [8.13, 2.331, 19.675], [9.88, 2.84, 18.868], [4.281, 9.556, 18.034], [6.91, 7.33, 16.089], [7.255, 4.59, 17.056], [4.064, 0.896, 14.366], [5.103, 9.65, 14.975], [3.698, 5.274, 12.021], [7.593, 6.851, 15.146], [3.022, 1.695, 16.15], [10.383, 0.433, 14.648], [8.34, 10.439, 16.668], [3.325, 5.047, 13.094], [0.806, 3.045, 14.783], [6.97, 2.119, 18.075], [10.13, 8.238, 14.477], [4.481, 2.439, 18.007]]}, "structure_after_r2SCAN": {"cell_angstrom": [10.5, 10.5, 29.0], "elements": "O O O O O O O O Si O Si O O O Si O Si O O Si O Si O O Si Si Si O O O Si O O O Si O Si O O O Si O O O O O O O O Si Si Si Si O Si O O O O Si O O Si O Si O Si O O O Si Si Hf O O Hf Hf O O O O Hf O O O O O Hf O Hf O O O O Hf O O Hf O Hf O Hf O O O O O O Hf O O O O Hf Hf Hf O Hf O O Hf O O O Hf O Hf O O O Hf Hf O O Hf O Hf O O O Hf O Hf O O C O O Ag C O Ag Ag Ag O Ag O Ag O", "tags": "001010101101101100101000000111100101010101101000101000101111001110101011212122221212212111121121211212122211222212112122112122122122112111121211111111111111111", "positions_angstrom": [[5.346, 7.885, 5.527], [6.791, 5.822, 5.928], [6.28, 10.437, 10.145], [0.037, 2.566, 6.743], [6.629, 6.39, 12.188], [3.437, 4.273, 8.162], [8.931, 5.205, 12.192], [1.665, 0.792, 5.775], [3.715, 8.933, 11.322], [6.872, 2.338, 10.127], [1.586, 2.216, 6.537], [7.385, 5.037, 10.05], [0.253, 8.894, 10.489], [2.336, 8.826, 7.274], [6.254, 1.21, 9.057], [2.376, 3.108, 10.417], [7.77, 0.373, 6.376], [4.191, 5.452, 5.904], [6.768, 3.771, 12.322], [1.474, 7.513, 7.75], [4.765, 2.226, 11.937], [8.383, 5.905, 6.197], [7.542, 0.557, 7.972], [5.347, 9.317, 7.724], [9.937, 8.491, 5.987], [5.214, 8.133, 8.838], [2.143, 9.734, 5.912], [0.43, 3.621, 11.941], [4.949, 8.333, 12.168], [3.957, 8.632, 9.746], [10.344, 10.268, 11.26], [5.153, 6.782, 7.923], [8.458, 3.424, 8.063], [2.324, 2.055, 12.799], [2.932, 2.97, 8.977], [3.5, 10.471, 11.738], [5.375, 6.476, 6.326], [7.457, 8.938, 12.006], [8.534, 5.994, 7.822], [2.401, 8.098, 11.726], [9.028, 3.075, 6.565], [7.071, 1.067, 12.39], [9.939, 4.778, 9.758], [8.937, 9.77, 6.077], [0.65, 6.308, 11.526], [9.098, 7.178, 5.451], [3.725, 9.862, 5.472], [1.899, 6.135, 6.97], [8.894, 0.177, 10.686], [8.52, 4.809, 8.933], [6.364, 7.834, 11.562], [2.922, 4.879, 6.731], [5.168, 9.394, 6.095], [10.449, 7.977, 7.442], [7.442, 10.4, 11.304], [0.84, 8.941, 5.208], [6.355, 7.764, 9.934], [0.752, 1.091, 10.873], [10.414, 9.98, 12.815], [1.394, 2.402, 11.521], [6.382, 10.398, 5.662], [2.355, 1.893, 7.924], [1.208, 7.62, 10.758], [4.769, 1.839, 8.77], [6.357, 2.357, 11.676], [8.192, 1.866, 5.868], [3.767, 1.226, 12.739], [2.261, 3.598, 5.94], [1.675, 7.134, 9.294], [8.988, 4.465, 5.713], [10.265, 4.98, 11.335], [7.409, 5.092, 11.68], [4.556, 2.684, 23.175], [9.784, 0.765, 19.273], [3.267, 4.437, 23.545], [6.072, 8.114, 18.198], [1.89, 4.436, 22.075], [0.768, 9.686, 21.778], [8.548, 6.179, 21.584], [8.542, 9.681, 21.584], [4.751, 4.397, 19.685], [4.553, 9.684, 23.176], [7.912, 7.442, 17.116], [6.021, 6.185, 21.777], [5.707, 7.934, 23.596], [7.468, 4.214, 19.802], [3.294, 9.684, 21.592], [6.377, 4.31, 18.158], [2.483, 6.179, 17.896], [1.201, 4.516, 18.032], [10.728, 7.547, 16.205], [8.512, 7.933, 23.536], [7.319, 0.933, 19.983], [3.999, 5.453, 11.252], [1.89, 7.937, 22.077], [4.593, 8.029, 19.61], [3.262, 0.934, 23.546], [3.389, 9.708, 19.44], [2.142, 7.927, 19.884], [4.558, 6.184, 23.173], [2.37, 2.687, 17.779], [7.142, 4.436, 22.07], [7.394, 9.913, 17.827], [10.953, 7.937, 23.6], [5.709, 4.435, 23.597], [3.264, 7.937, 23.548], [10.795, 1.319, 16.352], [2.202, 4.419, 19.877], [9.801, 9.684, 23.168], [3.298, 6.188, 21.591], [0.771, 2.687, 21.779], [6.017, 9.686, 21.78], [5.435, 6.183, 18.051], [9.803, 2.685, 23.168], [6.06, 0.956, 18.357], [0.928, 1.154, 18.231], [5.704, 0.936, 23.599], [3.613, 2.752, 19.511], [8.511, 0.937, 23.533], [10.951, 0.935, 23.597], [1.042, 7.804, 18.061], [10.318, 5.962, 18.255], [8.514, 4.438, 23.546], [4.623, 0.958, 19.76], [7.134, 0.936, 22.067], [8.545, 2.693, 21.584], [8.583, 9.607, 19.529], [0.774, 6.187, 21.784], [10.956, 4.434, 23.599], [2.13, 1.017, 19.91], [1.888, 0.936, 22.075], [9.803, 6.183, 23.17], [7.209, 8.142, 19.843], [10.889, 4.568, 16.116], [7.137, 7.936, 22.067], [10.023, 8.533, 18.958], [3.739, 6.174, 19.501], [6.253, 8.074, 15.853], [1.916, 9.765, 17.949], [3.296, 2.682, 21.593], [9.409, 5.893, 16.474], [6.018, 2.686, 21.779], [8.689, 2.579, 19.489], [10.45, 3.096, 18.732], [4.831, 9.802, 17.832], [7.434, 7.549, 15.912], [7.783, 4.851, 16.862], [4.183, 0.877, 14.228], [5.339, 9.748, 14.927], [3.667, 5.253, 12.348], [8.111, 7.086, 14.953], [3.471, 1.854, 16.044], [10.701, 0.649, 14.476], [8.859, 10.775, 16.495], [3.321, 5.043, 13.435], [1.268, 3.168, 14.774], [7.538, 2.356, 17.874], [10.432, 8.469, 14.384], [5.031, 2.68, 17.814]]}, "run_times": ["melt and quench of 2 cells with the learned potential PET-MAD, 64 runs (159 atoms): 2,135 to 7,452 s each on 4 vCPUs (AMD EPYC, Intel Xeon).", "r²SCAN relaxation, 126 runs (159 atoms): 114 to 886 s each on 16 vCPUs (AMD EPYC, Intel Xeon).", "HSE06 single point, 4 runs (159 atoms): 567 to 666 s each on 16 vCPUs (AMD EPYC, Intel Xeon)."]}